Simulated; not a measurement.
{"formula": "Ca2Ta2VO8", "space_group": "C2/c", "property": "refractive index and optical absorption", "method": {"name": "r²SCAN+U by independent particles, moved to HSE06's gap, without excitons, local fields, phonons or spin–orbit coupling", "program": "dft", "known_error": "We have no test on magnets, and in our tests on 54 other crystals with direct gaps over 1.2 eV, it missed the refractive index measured below the gap by 3% on average."}, "notes": ["In a magnet one shift for all transitions is crude, and those within an ion's own shell, which colour many such crystals, are missing.", "The onsets share the error of HSE06's gap. In our tests on seven magnetic oxides of Ti or V, HSE06's gap was 0.9 to 2.2 eV wider than the measured one.", "Coordinates of k are in the reciprocal axes of the conventional cell.", "The remaining notes are on the crystal's structure and ground state.", "In our tests on oxides, the gap in r²SCAN with a U missed measured ones by 0.5 eV on average, and was about as often too wide as too narrow.", "r²SCAN+U can choose the wrong magnetic order, or give one to a crystal that really has none."], "caution": "The crystal's structure or ground state is in some doubt; see the notes after the results.", "structure": {"cell": {"a": 18.749, "b": 6.277, "c": 5.441, "beta": 90.88}, "sites": [["Ca", "8f", 0.2079, 0.1807, 0.2454], ["Ta", "8f", 0.1114, 0.3504, 0.7615], ["V", "4e", 0, 0.1267, 0.25], ["O", "8f", 0.0575, 0.1473, 0.5918], ["O", "8f", 0.0694, 0.3732, 0.0968], ["O", "8f", 0.1816, 0.4419, 0.5047], ["O", "8f", 0.1845, 0.1514, 0.8457]], "relaxed_in": "r²SCAN+U (U = 1 eV on V)", "starting_structure": "a calculated one from the Materials Project"}, "values": {"refractive_index_at_long_wavelengths": 2.08, "electronic_permittivity": 4.33, "refractive_index_at_589_nm": 2.17, "refractive_index_at_589_nm_by_polarisation": {"at 22° from a": 2.12, "along b": 2.17, "at 22° from c": 2.21}, "birefringence_at_long_wavelengths": 0.072, "birefringence_at_589_nm": 0.093, "abbe_number": null, "onset_of_direct_absorption_at_1_per_μm_eV": 2.74, "onset_above_band_gap_eV": 0.05, "onset_of_direct_absorption_at_10_per_μm_eV": 3.12, "direct_absorption_at_589_nm_per_μm": 0, "efficiency_of_an_ideal_solar_cell_0.5_μm_thick_by_direct_absorption_percent": 7.8}, "ground_state": {"method": "r²SCAN+U", "program": "dft", "energy_above_hull_meV_per_atom": 95, "magnetic_order": "antiferromagnetic"}, "notes_on_the_results": {"notes": ["Every transition is moved up by 0.83 eV, which makes the least direct gap 2.74 eV, as in HSE06. The band gap in HSE06 is 2.70 eV, and without phonons nothing is absorbed between the two.", "The transition across r²SCAN+U's least direct gap, at a point near k = (0.01, 0.46, 0.43), is weak: its Kane energy 2|p|²/m is 0.03 eV, as a mean over polarisations. No transition at that point up to 3.0 eV higher has a mean Kane energy of 1 eV.", "Some polarisation reaches 1 per μm at 2.74 eV, and at 2.83 eV all of them do, a spread of 0.09 eV. The first polarisation lies along c and the last at 17° from a, 74° apart.", "Up to 10 eV, the mean ε₂, smoothed by 0.1 eV, has peaks of 1.8 at 3.6 eV, 5.1 at 7.0 eV and 5.3 at 9.1 eV.", "The mean index rises by 0.1064 from 656 to 486 nm, for an Abbe number of 11.0, which doesn't count, since the crystal absorbs at or near those wavelengths.", "Sunlight (AM1.5G) offers 4.0 mA/cm² above the band gap of 2.70 eV, of which a film 500 nm thick on a mirror, with no reflection at its front, absorbs 3.5. With only the radiative loss of a perfect absorber with that gap, a film's efficiency would be 7.8%.", "The remaining notes are on the crystal's structure and ground state.", "The lowest calculated mixture of competing phases rests on the fitted energy of V, with which that metal's compounds are usually off by 0.1 eV for each of its atoms, and seldom by over 0.3. Alloys and other metal-rich compounds of V are left out in r²SCAN+U, and one of them might lower the mixture."]}, "run_times": {"this_property": ["HSE06 single point with band energies (26 atoms, 24 k-points, bands at 6 k-points, spin-polarised): 1.7 min on 16 vCPUs (AMD EPYC).", "r²SCAN+U single point with independent-particle optics (26 atoms, 120 k-points, 60-point k-mesh for the optics, 229 bands, k·p interpolation between the k-points, spin-polarised): 1.9 min on 16 vCPUs (AMD EPYC).", "r²SCAN+U single point with independent-particle optics (26 atoms, 120 k-points, 1 k-point for the optics, 86 empty bands, spin-polarised): 84 s on 16 vCPUs (AMD EPYC).", "Together these used 79 vCPU-minutes."]}}